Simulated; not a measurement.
{"formula": "MgCoSn", "space_group": "Pnma", "property": "Bader charges", "method": {"name": "r²SCAN, with Bader's analysis of the density", "program": "our DFT code", "known_error": "In our tests on over 100 crystals, our DFT code's and VASP's mean charges of an element differed by 0.01 e in the median, and by about 0.3 e at most, in perchlorates, where our DFT code's match a calculation with all the electrons."}, "notes": ["A Bader charge is not an oxidation state: in a salt it's usually smaller, and in an alloy it also counts how the atoms share the space.", "Our own script averages the atoms' charges, and gives any maximum of the density on a bond between two like atoms of a non-metal or metalloid to those atoms.", "Electrons between the atoms, as in an electride, count as an atom's unless the density has a maximum there.", "The values leave out spin–orbit coupling.", "The remaining notes are on the crystal's structure and ground state.", "r²SCAN puts the magnetic metals Cr, Fe and Co too low in energy beside many of their compounds, so one that has been made can seem unstable, most of all where that element is among its competing phases. r²SCAN puts grey tin, the reference for Sn, about 0.1 eV per atom too far below white tin, the metal (against the real difference in Mehl et al., arXiv:2010.07168). So a metal's formation energy can be about 0.1 eV too high for each Sn atom, as our fit to measured intermetallics also finds, with a wide scatter. That changes its energy above the hull only where elemental Sn is a competing phase.", "r²SCAN can give a metal moments that are too large, or that the real one lacks, and can choose the wrong order."], "caution": "The crystal's structure or ground state is in some doubt; see the notes after the results.", "structure": {"cell": {"a": 8.445, "b": 4.308, "c": 6.147}, "sites": [["Mg", "4c", 0.1127, 0.25, 0.2108], ["Co", "4c", 0.3922, 0.25, 0.9811], ["Sn", "4c", 0.1565, 0.25, 0.7131]], "relaxed_in": "r²SCAN", "starting_structure": "a calculated one from the Open Quantum Materials Database"}, "values": {"mean_charges_e": {"Mg": 1.55, "Co": -0.87, "Sn": -0.68}, "mean_basin_volumes_Å3": {"Mg": 6.8, "Co": 18.4, "Sn": 30.7}}, "ground_state": {"method": "r²SCAN", "program": "our DFT code", "energy_above_hull_meV_per_atom": 87, "magnetic_order": "antiferromagnetic"}, "notes_on_the_results": {"notes": ["The remaining notes are on the crystal's structure and ground state.", "In its magnetic order, a distortion shifts atoms by up to 0.06 Å, which is averaged out in the structure that is given."]}, "run_times": {"this_property": ["Our DFT code, r²SCAN single point with Bader charges (24 atoms, 192 k-points, spin-polarised): 1.9 min on 16 vCPUs (AMD EPYC)."]}}